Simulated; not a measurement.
{"formula": "Ga2GeTe4", "space_group": "I-4", "property": "lattice thermal conductivity", "of": {"temperature_K": 300}, "method": {"name": "harmonic phonons by finite displacements in r²SCAN+rVV10", "program": "Our DFT code for the forces and phonopy 4.13 for the interpolation, with our own scripts for the force constants and sums", "known_error": "In our tests of r²SCAN, 11 of 136 crystals with a measured structure had an imaginary mode, and in 7 crystals whose lowest mode was at 20i to 73i cm⁻¹, VASP's lay within 9 cm⁻¹ of it."}, "notes": ["Wavevectors q are in the reciprocal axes of the conventional cell.", "The values leave out spin–orbit coupling."], "caution": "The crystal's structure or ground state is in some doubt; see the notes after the results.", "values": {"conductivity_W_per_m_K": null}, "structure": {"cell": {"a": 6.429, "c": 11.164}, "sites": [["Ga", "2a", 0, 0, 0], ["Ga", "2c", 0, 0.5, 0.25], ["Ge", "2b", 0, 0, 0.5], ["Te", "8g", 0.2245, 0.2378, 0.8591]], "relaxed_in": "r²SCAN+rVV10", "starting_structure": "a calculated one from the Open Quantum Materials Database"}, "ground_state": {"method": "r²SCAN+rVV10", "program": "our DFT code", "energy_above_hull_meV_per_atom": 109, "magnetic_order": "none"}, "notes_on_the_results": {"notes": ["No conductivity was calculated, since the Boltzmann equation needs every phonon to be real.", "There are imaginary modes at 1 of the 4 wavevectors that were calculated. The lowest calculated mode is 49i cm⁻¹ at q = (1/2, 0, 1/2). It has 75% of its kinetic energy on Te, 14% on Ge and 11% on Ga, and moves the atoms mostly perpendicular to c. So the crystal would distort at 0 K, unless zero-point motion prevents it. Heat can make such a structure stable, which harmonic phonons can't show.", "The remaining notes are on the crystal's structure and ground state.", "In r²SCAN+rVV10, a gap as narrow as this crystal's is often half the real one, or less."]}, "run_times": {"this_property": ["Our DFT code, r²SCAN+rVV10 single point (7 atoms, 256 k-points): 51 s on 4 vCPUs (Intel Xeon).", "Our DFT code, r²SCAN+rVV10 single point, 50 runs: from 13 s (7 atoms, 256 k-points) to 65 s (14 atoms, 128 k-points) on 16 vCPUs, summing to 33 min.", "Our DFT code, r²SCAN DFPT permittivity and Born charges with their ground state (7 atoms, 5×5×5 k-mesh, further k-points of its own for the field's response): 47 s on 16 vCPUs (Intel Xeon).", "phonopy, phonon spectrum and thermal properties from given force constants (7 atoms): 2 s on 4 vCPUs (AMD EPYC).", "phonopy, phonon density of states from given force constants (7 atoms): 1 s on 4 vCPUs (AMD EPYC).", "Together these used 9.2 vCPU-hours."]}}